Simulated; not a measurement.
{"formula": "C2H14F4O5SZr", "space_group": "P-1", "property": "electric field gradients and quadrupole couplings", "method": {"name": "r²SCAN+rVV10", "program": "dft", "known_error": "In our tests on 74 crystals, 83 quadrupole couplings of various elements lay typically 10% from the measured ones, and within 25% four times in five, though small ones can be far off."}, "notes": ["The gradients are for atoms at rest. Vzz is the tensor's principal value of largest size. A coupling is the size of eQVzz/h, for the isotope's tabulated quadrupole moment Q (Stone, IAEA, INDC(NDS)-0833, 2021). A site's number counts its element's sites in the structure's order.", "Our tests had no ²H. Where water or a CH₃, NH₃ or NH₄ group turns, a measured coupling is an average, and can be far smaller.", "The remaining notes are on the crystal's structure and ground state.", "In a crystal of molecules, the gap in r²SCAN+rVV10 was typically 35 to 45% narrower than by G₀W₀ in our tests."], "caution": "Some of these results are doubtful; see the notes after them.", "structure": {"cell": {"a": 7.163, "b": 8.175, "c": 9.142, "alpha": 97.48, "beta": 97.87, "gamma": 108.8}, "sites": [["Zr", "2i", 0.1769, 0.3176, 0.2369], ["H", "2i", 0.1246, 0.9204, 1.0002], ["H", "2i", 0.1794, 0.8278, 0.2208], ["H", "2i", 0.1901, 0.2799, 0.8241], ["H", "2i", 0.218, 0.7741, 0.9548], ["H", "2i", 0.1857, 0.9343, 0.4065], ["H", "2i", 0.2055, 0.1946, 0.6354], ["H", "2i", 0.2449, 0.9223, 0.7027], ["H", "2i", 0.3435, 0.4198, 0.7188], ["H", "2i", 0.3398, 0.8033, 0.3792], ["H", "2i", 0.4219, 0.6573, 0.0505], ["H", "2i", 0.4432, 0.0531, 0.8087], ["H", "2i", 0.4663, 0.6447, 0.5652], ["H", "2i", 0.447, 0.2051, 0.0326], ["H", "2i", 0.5059, 0.1813, 0.3135], ["C", "2i", 0.2069, 0.3088, 0.7124], ["C", "2i", 0.1977, 0.8189, 0.3394], ["O", "2i", 0.0113, 0.5203, 0.7617], ["O", "2i", 0.0914, 0.8001, 0.9447], ["O", "2i", 0.3909, 0.9631, 0.717], ["O", "2i", 0.4483, 0.7757, 0.0275], ["O", "2i", 0.4471, 0.2733, 0.3445], ["S", "2i", -0.0006, 0.6316, 0.3633], ["F", "2i", 0.0161, 0.1482, 0.353], ["F", "2i", 0.2172, 0.1144, 0.0989], ["F", "2i", 0.309, 0.5063, 0.4239], ["F", "2i", 0.3393, 0.4661, 0.1093]], "relaxed_in": "r²SCAN+rVV10", "starting_structure": "a measured one from the Crystallography Open Database"}, "values": {"sites": {"Zr": {"Vzz_1e21_V_per_m2": 5.49, "asymmetry": 0.34, "isotope": "91Zr", "quadrupole_coupling_size_MHz": 23.4, "highest_NQR_line_MHz": 6.86}, "H1": {"Vzz_1e21_V_per_m2": 3.23, "asymmetry": 0.13, "isotope": "2H", "quadrupole_coupling_size_MHz": 0.223, "highest_NQR_line_MHz": 0.174}, "H2": {"Vzz_1e21_V_per_m2": 2.79, "asymmetry": 0.04, "isotope": "2H", "quadrupole_coupling_size_MHz": 0.193, "highest_NQR_line_MHz": 0.146}, "H3": {"Vzz_1e21_V_per_m2": 2.74, "asymmetry": 0.05, "isotope": "2H", "quadrupole_coupling_size_MHz": 0.19, "highest_NQR_line_MHz": 0.144}, "H4": {"Vzz_1e21_V_per_m2": 2.98, "asymmetry": 0.12, "isotope": "2H", "quadrupole_coupling_size_MHz": 0.206, "highest_NQR_line_MHz": 0.16}, "H5": {"Vzz_1e21_V_per_m2": 2.76, "asymmetry": 0.05, "isotope": "2H", "quadrupole_coupling_size_MHz": 0.191, "highest_NQR_line_MHz": 0.145}, "H6": {"Vzz_1e21_V_per_m2": 2.77, "asymmetry": 0.04, "isotope": "2H", "quadrupole_coupling_size_MHz": 0.192, "highest_NQR_line_MHz": 0.146}, "H7": {"Vzz_1e21_V_per_m2": 3.69, "asymmetry": 0.12, "isotope": "2H", "quadrupole_coupling_size_MHz": 0.255, "highest_NQR_line_MHz": 0.199}, "H8": {"Vzz_1e21_V_per_m2": 2.78, "asymmetry": 0.04, "isotope": "2H", "quadrupole_coupling_size_MHz": 0.192, "highest_NQR_line_MHz": 0.146}, "H9": {"Vzz_1e21_V_per_m2": 2.83, "asymmetry": 0.03, "isotope": "2H", "quadrupole_coupling_size_MHz": 0.195, "highest_NQR_line_MHz": 0.148}, "H10": {"Vzz_1e21_V_per_m2": 3.41, "asymmetry": 0.11, "isotope": "2H", "quadrupole_coupling_size_MHz": 0.235, "highest_NQR_line_MHz": 0.183}, "H11": {"Vzz_1e21_V_per_m2": 3.42, "asymmetry": 0.13, "isotope": "2H", "quadrupole_coupling_size_MHz": 0.237, "highest_NQR_line_MHz": 0.185}, "H12": {"Vzz_1e21_V_per_m2": 3.33, "asymmetry": 0.13, "isotope": "2H", "quadrupole_coupling_size_MHz": 0.23, "highest_NQR_line_MHz": 0.18}, "H13": {"Vzz_1e21_V_per_m2": 3.75, "asymmetry": 0.1, "isotope": "2H", "quadrupole_coupling_size_MHz": 0.259, "highest_NQR_line_MHz": 0.201}, "H14": {"Vzz_1e21_V_per_m2": 2.54, "asymmetry": 0.18, "isotope": "2H", "quadrupole_coupling_size_MHz": 0.176, "highest_NQR_line_MHz": 0.14}, "C1": {"Vzz_1e21_V_per_m2": 2.57, "asymmetry": 0.09}, "C2": {"Vzz_1e21_V_per_m2": 2.55, "asymmetry": 0.11}, "O1": {"Vzz_1e21_V_per_m2": 16.7, "asymmetry": 0.11, "Vzz_axis": "towards a neighbouring S", "isotope": "17O", "quadrupole_coupling_size_MHz": 10.4, "highest_NQR_line_MHz": 3.1}, "O2": {"Vzz_1e21_V_per_m2": -12.5, "asymmetry": 0.62, "Vzz_axis": "at 87° to the line to its nearest atom, an H", "isotope": "17O", "quadrupole_coupling_size_MHz": 7.76, "highest_NQR_line_MHz": 2.19}, "O3": {"Vzz_1e21_V_per_m2": -13.8, "asymmetry": 0.78, "Vzz_axis": "at 87° to the line to its nearest atom, an H", "isotope": "17O", "quadrupole_coupling_size_MHz": 8.52, "highest_NQR_line_MHz": 2.34}, "O4": {"Vzz_1e21_V_per_m2": -12.3, "asymmetry": 0.9, "Vzz_axis": "at 90° to the line to its nearest atom, an H", "isotope": "17O", "quadrupole_coupling_size_MHz": 7.59, "highest_NQR_line_MHz": 2.04}, "O5": {"Vzz_1e21_V_per_m2": -12.4, "asymmetry": 0.62, "Vzz_axis": "at 90° to the line to its nearest atom, an H", "isotope": "17O", "quadrupole_coupling_size_MHz": 7.67, "highest_NQR_line_MHz": 2.16}, "S": {"Vzz_1e21_V_per_m2": -21.9, "asymmetry": 0.56, "isotope": "33S", "quadrupole_coupling_size_MHz": 36.8, "highest_NQR_line_MHz": 19.3}, "F1": {"Vzz_1e21_V_per_m2": 2.29, "asymmetry": 0.43}, "F2": {"Vzz_1e21_V_per_m2": 5.75, "asymmetry": 0.74}, "F3": {"Vzz_1e21_V_per_m2": 6.4, "asymmetry": 0.47}, "F4": {"Vzz_1e21_V_per_m2": 3.69, "asymmetry": 0.09}}}, "ground_state": {"method": "r²SCAN+rVV10", "program": "dft", "energy_above_hull_meV_per_atom": 53, "magnetic_order": "none"}, "notes_on_the_results": {"notes": ["By Löwdin's projections, O1's p orbital along the axis of Vzz holds 1.36 electrons, and the two across it 1.81 each on average; O2's p orbital along the axis of Vzz holds 1.91 electrons, and the two across it 1.57 each on average; O3's p orbital along the axis of Vzz holds 1.94 electrons, and the two across it 1.57 each on average. These counts move charge from anions to cations, so they compare only between sites with like neighbours, and to about 0.03 electron. In our tests such counts followed large changes of a gradient, but not always those of about 10%.", "Where the asymmetry is near 1, Vzz's sign and axis say little.", "The remaining notes are on the crystal's structure and ground state.", "Its volume ends 8% smaller than in the measured structure from which it began. The calculation leaves out thermal and zero-point expansion."]}, "run_times": {"this_property": ["r²SCAN+rVV10 single point with electric field gradients (54 atoms, 96 k-points): 20 s on 16 vCPUs (AMD EPYC).", "r²SCAN+rVV10 single point (54 atoms, 96 k-points): 36 s on 16 vCPUs (AMD EPYC).", "Together these used 15 vCPU-minutes."]}}